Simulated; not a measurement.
{"formula": "Cr2SeSCl2", "space_group": "Pmm2", "property": "electric field gradients and quadrupole couplings", "method": {"name": "r²SCAN+rVV10", "program": "dft", "known_error": "In our tests on 74 crystals, none a known magnet or with a U, 83 quadrupole couplings lay typically 10% from the measured ones, but small ones can be far off, and in four salts with nearly degenerate d orbitals Fe's Mössbauer splittings were mostly 1.6 to 3 times too large."}, "notes": ["The gradients are for atoms at rest. Vzz is the tensor's principal value of largest size. A coupling is the size of eQVzz/h, for the isotope's tabulated quadrupole moment Q (Stone, IAEA, INDC(NDS)-0833, 2021). A site's number counts its element's sites in the structure's order.", "The gradients are those of the magnetic state, whose order, uneven filling of the orbitals or slight distortion can give a site a gradient or an asymmetry that the structure's symmetry forbids. Where it makes a site's atoms differ, the largest is given. An NQR line leaves out the hyperfine field of that order, which would split it.", "The remaining notes are on the crystal's structure and ground state.", "Without a U, the gap in r²SCAN+rVV10 of a compound with moments on an open d shell can be several times too narrow.", "r²SCAN+rVV10 can choose the wrong magnetic order, or give one to a crystal that really has none."], "caution": "Some of these results are doubtful; see the notes after them.", "values": {"sites": {"Cr1": {"Vzz_1e21_V_per_m2": 2.31, "asymmetry": 0.57, "isotope": "53Cr", "quadrupole_coupling_size_MHz": 8.37, "highest_NQR_line_MHz": 4.41}, "Cr2": {"Vzz_1e21_V_per_m2": 4.37, "asymmetry": 0.28, "isotope": "53Cr", "quadrupole_coupling_size_MHz": 15.9, "highest_NQR_line_MHz": 8.03}, "Se": {"Vzz_1e21_V_per_m2": -4.57, "asymmetry": 0.9}, "S": {"Vzz_1e21_V_per_m2": 3.01, "asymmetry": 0.85, "isotope": "33S", "quadrupole_coupling_size_MHz": 5.04, "highest_NQR_line_MHz": 2.81}, "Cl1": {"Vzz_1e21_V_per_m2": -9.79, "asymmetry": 0.29, "Vzz_axis": "along b", "isotope": "35Cl", "quadrupole_coupling_size_MHz": 19.3, "highest_NQR_line_MHz": 9.8}, "Cl2": {"Vzz_1e21_V_per_m2": -10.2, "asymmetry": 0.35, "Vzz_axis": "along b", "isotope": "35Cl", "quadrupole_coupling_size_MHz": 20.1, "highest_NQR_line_MHz": 10.3}}}, "structure": {"cell": {"a": 3.473, "b": 4.918, "c": 7.254}, "sites": [["Cr", "1a", 0, 0, 0], ["Cr", "1d", 0.5, 0.5, 0.2875], ["Se", "1b", 0, 0.5, 0.0438], ["S", "1c", 0.5, 0, 0.2277], ["Cl", "1b", 0, 0.5, 0.5086], ["Cl", "1c", 0.5, 0, 0.7773]], "relaxed_in": "r²SCAN+rVV10", "starting_structure": "a calculated one, made by putting other elements into a structure from the Materials Project or the Crystallography Open Database and relaxing it with the learned potential PET-OMat"}, "ground_state": {"method": "r²SCAN+rVV10", "program": "dft", "energy_above_hull_meV_per_atom": 24, "magnetic_order": "ferromagnetic", "kind_of_order_is_decided_in_this_method": false}, "notes_on_the_results": {"notes": ["By Löwdin's projections, Cl1's p orbital along the axis of Vzz holds 1.92 electrons, and the two across it 1.76 each on average; Cl2's p orbital along the axis of Vzz holds 1.92 electrons, and the two across it 1.76 each on average. These counts move charge from anions to cations, so they compare only between sites with like neighbours, and to about 0.03 electron. In our tests an imbalance of under 0.2 electron followed the gradient poorly.", "Where the asymmetry is near 1, Vzz's sign and axis say little.", "The remaining notes are on the crystal's structure and ground state.", "The magnetic order is undecided, since the lowest states are too close to rank with confidence."]}, "run_times": {"this_property": ["r²SCAN+rVV10 single point with electric field gradients (6 atoms, 320 k-points, spin-polarised): 52 s on 4 vCPUs (AMD EPYC).", "r²SCAN+rVV10 single point (6 atoms, 320 k-points, spin-polarised): 51 s on 4 vCPUs (Intel Xeon).", "Together these used 6.9 vCPU-minutes."]}}